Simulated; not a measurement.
{"property": "core-level binding energies and their shifts (XPS)", "surface": "bare Rh(111)", "species": "What this step leaves on the surface.", "step": "Ligand's decomposition on a metal, on bare Rh(111): first NMe₂ is adsorbed alone; and in this step it breaks at its C–H bond", "equation": "NMe₂* → MeN=CH₂* + H*", "notation": "A star marks what is bound to the surface.", "molecules": ["HNMe₂, dimethylamine"], "structure_from": "r²SCAN+rVV10 in our DFT code relaxed it, after a search with a learned potential. In that functional the step's energy is -0.31 eV, where a negative one is downhill. That doesn't show that the step occurs, and the product may have lower forms.", "series": ["Core levels after a step on several surfaces: first NMe₂ is adsorbed alone; and in this step it breaks at its C–H bond, changing the surface", "Core levels after a step on bare Rh(111): first L is adsorbed alone; and in this step it breaks at its C–H bond, changing the ligand L"], "slab": "The slab was cut from the bulk crystal, with 4 atomic layers. The lowest 2 are held at the bulk's places. Here its cell has 64 Rh, 2 C, N and 6 H in all, on 0.99 nm², which makes 1.01 of the added species per nm².", "definition": "A binding energy is the energy that takes one electron out of that atom's core shell, with the other electrons relaxed and the nuclei held, as in the main line of an X-ray photoelectron spectrum (XPS). It counts from the Fermi level. For a shift from a gas, the clean face's work function is added. A shift is this line less the other, so that a positive one is a higher binding energy. Its initial-state part is the change in the depth of the shell's Kohn–Sham level without a hole, and its final-state part is the rest, which is negative where the hole is better screened. Satellites, multiplets and vibrations are left out.", "method": "Plane-wave PAW DFT in VASP 6.6.1, in r²SCAN, RPBE and PBEsol, all on that one structure, with a cutoff of 450 eV, real-space projectors, Gaussian smearing of 0.15 eV, a Γ-centred 3×3 mesh, and the Coulomb kernel cut off across the vacuum. The PAW files are Rh, C, N_GW and H. Each energy is the difference of two self-consistent total energies, with and without the hole (ΔSCF). The hole is spherical and has no spin, and the rest of the core is frozen. The runs have no spin. The electron goes to the Fermi level. Our own classical correction, for a charge and its mirror image with the calculated dipole, takes out the repulsion of the hole's periodic images. Charges are Bader's, from critic2, and count the hole's own. They're only a rough guide to a shift, since a hole makes its atom's basin swell, and the border between two atoms of one element moves easily. So a species' gain of Bader electrons overstates what the hole draws from the slab, most of all where its atom is bonded to the surface. A bond here is a distance within about 0.4 Å of the sum of two covalent radii.", "scale": "The calculation gives only differences, so each functional is made to match one measured line of each element, which no shift depends on: N 1s at 405.52 eV in NH3 gas (as given by Jana and Herbert, 2023); C 1s at 290.84 eV in CH4 gas (as given by Wang and Chong, 2025); Rh 3d5/2 at 307.2 eV from the Fermi level in rhodium (as given by the X-Ray Data Booklet).", "known_errors": "Our lab check was on faces of metals, clean and with atoms or small molecules. r²SCAN missed 19 measured shifts of the substrate's own top atoms by 0.07 eV on average, or 20% of their mean size (RPBE by 0.06 eV and PBEsol by 0.06 eV), and by 0.1 at most, and had the right sign in 15 of the 15 of 0.2 eV or more. It missed 34 binding energies by 0.20 eV on average, or 0.05% (RPBE by 0.26 eV and PBEsol by 0.27 eV), and by 0.7 at most. In a change of those from one species or surface to another it missed by 0.29 eV, or 23% of the changes' mean size. That met our own marks. It had no case like this one, with such a species on this sort of substrate, so these values' errors may be larger. On the molecules by which we chose the PAW files, r²SCAN's shifts differed on average from those of all-electron PySCF, whose whole core relaxes, by 0.04 eV for N (1%; 8 molecules; 0.02 eV in the final-state part alone) and 0.05 eV for C (1%; 10 molecules; 0.03 eV in the final-state part alone). No all-electron calculation has tested the frozen core of Rh. In tests on Al, Cu or Ru, a line moved by 0.02 eV on average and 0.07 at most with the holes twice as far apart, at the same coverage (6 holes, in PBEsol); by 0.01 eV on average and 0.02 at most with a finer k-mesh (6 holes, in PBEsol); by 0.04 eV on average and 0.14 at most with a cutoff of 600 eV and exact projectors (6 holes, in r²SCAN). At the top of a tall species the holes' distance moved one by 0.11 eV. No thicker slab of a metal was tested. No shift of a surface species from a free molecule was checked against measurements, and such a one also has the error of the face's vacuum level. The lines are for this coverage, and include the field of the species in the other cells. In three PBEsol tests outside metals, a quarter of the coverage moved a line by 0.14 to 0.37 eV, or 14 to 27% of the species' change to the vacuum level. A line also depends on its structure: bonds 0.02 Å shorter moved one molecule's Hf 4f by 0.22 eV.", "substrate": {"about": "Its own lines are of a hole in a supercell of 64 atoms of the bulk crystal, at the slab's calculated lattice. The scales' crystals have lattices of their own, so even a pure metal's line can differ a little from the one that sets its scale.", "binding_energy_eV": {"Rh 3d5/2": {"r²SCAN": 307.22, "RPBE": 307.22, "PBEsol": 307.22}}, "clean_face's_work_function_eV": {"r²SCAN": 5.14, "RPBE": 4.97, "PBEsol": 5.29}, "work_function_with_the_species_in_r²SCAN_eV": 4.48}, "lines": [{"line": "N 1s", "atom": "N1", "which_is": "N in C2H5N, bonded to 2 C, and to 2 Rh of the surface", "atoms_like_it_with_itself": 1, "bond_lengths_ang": {"C": [1.44, 1.46], "surface Rh": [2.06, 2.06]}, "height_over_the_clean_face's_outermost_heavy_atom_ang": 1.7, "binding_energy_eV": {"r²SCAN": 398.22, "RPBE": 398.33, "PBEsol": 398.52}, "shifts": [{"from": "free HNMe2's N bonded to H and 2 C", "eV": {"r²SCAN": -1.5, "RPBE": -1.54, "PBEsol": -1.15}, "initial-state_part_in_r²SCAN_eV": 2.92, "final-state_part_in_r²SCAN_eV": -4.42}], "in_r²SCAN": {"bader_charge_without_and_with_the_hole_e": [-1.06, -1.11], "species'_gain_of_bader_electrons_with_the_hole": 0.85, "correction_for_the_hole's_images_already_included_eV": -0.01}}, {"line": "C 1s", "atom": "C2", "which_is": "C in C2H5N, bonded to 2 H and N, and to Rh of the surface", "atoms_like_it_with_itself": 1, "bond_lengths_ang": {"H": [1.1, 1.1], "N": [1.44], "surface Rh": [2.06]}, "height_over_the_clean_face's_outermost_heavy_atom_ang": 2.0, "binding_energy_eV": {"r²SCAN": 284.01, "RPBE": 284.08, "PBEsol": 284.15}, "shifts": [{"from": "free HNMe2's C bonded to 3 H and N", "eV": {"r²SCAN": -2.26, "RPBE": -2.3, "PBEsol": -1.97}, "initial-state_part_in_r²SCAN_eV": 1.56, "final-state_part_in_r²SCAN_eV": -3.82}], "in_r²SCAN": {"bader_charge_without_and_with_the_hole_e": [0.26, -0.7], "species'_gain_of_bader_electrons_with_the_hole": 0.83, "correction_for_the_hole's_images_already_included_eV": -0.01}}, {"line": "C 1s", "atom": "C3", "which_is": "C in C2H5N, bonded to 3 H and N", "atoms_like_it_with_itself": 1, "bond_lengths_ang": {"H": [1.09, 1.09, 1.1], "N": [1.46]}, "height_over_the_clean_face's_outermost_heavy_atom_ang": 2.8, "binding_energy_eV": {"r²SCAN": 285.0, "RPBE": 285.02, "PBEsol": 284.96}, "shifts": [{"from": "free HNMe2's C bonded to 3 H and N", "eV": {"r²SCAN": -1.26, "RPBE": -1.37, "PBEsol": -1.16}, "initial-state_part_in_r²SCAN_eV": 1.51, "final-state_part_in_r²SCAN_eV": -2.77}], "in_r²SCAN": {"bader_charge_without_and_with_the_hole_e": [0.43, -0.74], "species'_gain_of_bader_electrons_with_the_hole": 0.6, "correction_for_the_hole's_images_already_included_eV": -0.05}}, {"line": "Rh 3d5/2", "atom": "Rh4", "which_is": "surface Rh bonded to H and 9 Rh, and to C of the species", "atoms_like_it_with_itself": 1, "bond_lengths_ang": {"H": [1.79], "Rh": "2.69 to 2.78", "species C": [2.06]}, "height_over_the_clean_face's_outermost_heavy_atom_ang": 0.1, "binding_energy_eV": {"r²SCAN": 307.22, "RPBE": 307.19, "PBEsol": 307.15}, "shifts": [{"from": "the substrate's own line", "eV": {"r²SCAN": 0.0, "RPBE": -0.03, "PBEsol": -0.07}, "initial-state_part_in_r²SCAN_eV": -0.31, "final-state_part_in_r²SCAN_eV": 0.31}], "in_r²SCAN": {"bader_charge_without_and_with_the_hole_e": [0.11, -0.03], "correction_for_the_hole's_images_already_included_eV": 0.0}}, {"line": "Rh 3d5/2", "atom": "Rh5", "which_is": "surface Rh bonded to H and 9 Rh", "atoms_like_it_with_itself": 2, "bond_lengths_ang": {"H": [1.86], "Rh": "2.63 to 2.74"}, "height_over_the_clean_face's_outermost_heavy_atom_ang": 0.0, "binding_energy_eV": {"r²SCAN": 306.81, "RPBE": 306.8, "PBEsol": 306.8}, "shifts": [{"from": "the substrate's own line", "eV": {"r²SCAN": -0.41, "RPBE": -0.42, "PBEsol": -0.42}, "initial-state_part_in_r²SCAN_eV": -0.46, "final-state_part_in_r²SCAN_eV": 0.05}], "in_r²SCAN": {"bader_charge_without_and_with_the_hole_e": [-0.01, -0.13], "correction_for_the_hole's_images_already_included_eV": 0.0}}, {"line": "Rh 3d5/2", "atom": "Rh6", "which_is": "surface Rh bonded to 9 Rh, and to N of the species", "atoms_like_it_with_itself": 2, "bond_lengths_ang": {"Rh": "2.63 to 2.73", "species N": [2.06]}, "height_over_the_clean_face's_outermost_heavy_atom_ang": 0.1, "binding_energy_eV": {"r²SCAN": 307.21, "RPBE": 307.17, "PBEsol": 307.17}, "shifts": [{"from": "the substrate's own line", "eV": {"r²SCAN": -0.01, "RPBE": -0.05, "PBEsol": -0.05}, "initial-state_part_in_r²SCAN_eV": -0.19, "final-state_part_in_r²SCAN_eV": 0.18}], "in_r²SCAN": {"bader_charge_without_and_with_the_hole_e": [0.12, 0.0], "correction_for_the_hole's_images_already_included_eV": 0.0}}], "agreement_of_the_functionals": {"shifts_whose_sign_they_agree_on": 4, "shifts_whose_sign_they_disagree_on": 0, "other_shifts_within_0.1_eV_of_zero_in_one_or_more": 2, "their_mean_span": "0.17 eV, or 19% of the shifts' mean size"}, "clean_face's_top_atoms'_binding_energies_in_r²SCAN_eV": ["Rh bonded to 9 Rh, 0.0 Å deep: 306.79", "Rh bonded to 12 Rh, 2.2 Å deep: 307.41"], "structure": {"about": "In Å, with z along the outward normal. The atoms with lines are numbered, and the rest of the species and the slab's nearest atoms follow.", "cell_ang": [[10.714, 0.0, 0.0], [-5.357, 9.279, 0.0], [0.0, 0.0, 20.0]], "atoms": ["N1 0.00 0.00 0.00", "C2 -1.21 -0.70 0.35", "C3 0.82 0.47 1.11", "Rh4 -1.93 -1.11 -1.53", "Rh5 -4.63 -1.09 -1.64", "Rh6 -0.55 1.20 -1.57", "H -1.01 -1.63 0.90", "H -1.91 -0.06 0.90", "H 0.24 1.17 1.72", "H 1.71 0.99 0.73", "H 1.13 -0.38 1.73", "H -3.28 -1.90 -0.65", "Rh 0.76 -1.08 -1.57", "Rh 2.16 1.25 -1.69", "Rh -7.26 -1.11 -1.67", "Rh -5.93 -0.33 -3.82", "Rh -5.92 1.23 -1.67", "Rh -4.59 -2.65 -3.82", "Rh -3.24 -0.33 -3.81", "Rh -1.90 3.53 -1.66", "Rh 0.77 3.55 -1.67", "Rh -5.95 -3.43 -1.66", "Rh -3.27 1.24 -1.67", "Rh -1.90 1.97 -3.80", "Rh -0.56 -3.45 -1.67", "Rh -3.26 -3.47 -1.64", "Rh 0.76 1.98 -3.82", "Rh -0.58 -0.34 -3.83", "Rh -1.91 -2.64 -3.81"]}, "run_times": ["the ground state of a slab in VASP, in PBEsol and then RPBE and then r²SCAN (73 atoms): 1,581 s on 16 vCPUs (AMD EPYC).", "a core hole of a slab in VASP, in PBEsol and then RPBE and then r²SCAN, 6 runs (73 atoms): 1,510 to 2,563 s each on 16 vCPUs (AMD EPYC)."]}